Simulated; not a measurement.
{"formula": "C12H8CuN5S2", "space_group": "P-1", "property": "relaxed structure and formation energy", "method": {"name": "r²SCAN+rVV10", "program": "dft", "known_error": "On molecular and organic crystals with hydrogen in our tests, none with a Hubbard U, it put 14 formation energies 0.1 eV per atom below their measured enthalpies, and made volumes 5% too small, on average. Its competing phases and elements may have used one too. Put on one zero, their energies agreed within 0.13 meV per atom in nine of ten, but about one magnetic run in fifty ended in another state."}, "notes": ["The hull is built from a list of measured and predicted phases of these elements, in the same method. Most of those were relaxed by a learned potential and then loosely by DFT, which in a few left the potential's cell as it was.", "In our tests the cohesive energies of 22 transition metals missed by 0.4 eV per atom on average, and a compound carries its elements' errors in proportion.", "The formation energy leaves out zero-point energy, which matters with so much hydrogen.", "An organic compound can lie far above the hull and still keep, since its bonds change only over high barriers.", "The groups are judged by their atoms' distances, and leave out bonds to metals.", "A label such as C1 counts that element's sites, in the structure's order.", "The formation energy is relative to fcc Cu, graphite, N₂ molecules, H₂ molecules and orthorhombic S₈.", "Our list of phases has no other structure of this formula, so none was compared.", "r²SCAN+rVV10 puts Cu's and Ag's filled d levels too high, so such a compound's gap is typically 0.6 to 1.1 eV too narrow, and can close."], "structure": {"cell": {"a": 7.616, "b": 9.523, "c": 9.529, "alpha": 84.75, "beta": 85.14, "gamma": 68.6}, "sites": [["Cu", "2i", 0.047, 0.1754, 0.344], ["C", "2i", 0.1232, 0.8163, 0.0423], ["C", "2i", 0.1856, 0.5087, 0.6108], ["C", "2i", 0.179, 0.7094, 0.9411], ["C", "2i", 0.1955, 0.6735, 0.421], ["C", "2i", 0.2213, -0.01, 0.6883], ["C", "2i", 0.2605, 0.8626, 0.0878], ["C", "2i", 0.3081, 0.3854, 0.5406], ["C", "2i", 0.3222, 0.5581, 0.3453], ["C", "2i", 0.3778, 0.4112, 0.4059], ["C", "2i", 0.4464, 0.7968, 0.0355], ["C", "2i", 0.4739, 0.0257, 0.3254], ["C", "2i", 0.4864, 0.6865, 0.9395], ["N", "2i", 0.0924, 0.9556, 0.6717], ["N", "2i", 0.1261, 0.65, 0.5524], ["N", "2i", 0.3118, 0.0749, 0.3558], ["N", "2i", 0.3547, 0.6449, 0.8902], ["N", "2i", 0.3504, 0.0407, 0.7143], ["H", "2i", -0.0225, 0.8625, 0.0826], ["H", "2i", 0.1463, 0.7901, 0.3787], ["H", "2i", 0.2224, 0.9472, 0.1651], ["H", "2i", 0.3491, 0.2729, 0.5924], ["H", "2i", 0.3788, 0.5823, 0.2418], ["H", "2i", 0.3694, 0.3707, 0.101], ["H", "2i", 0.4786, 0.3188, 0.3499], ["H", "2i", 0.4417, 0.1717, 0.9301], ["S", "2i", 0.0089, 0.3271, 0.1312], ["S", "2i", 0.1121, 0.4675, 0.7869]], "relaxed_in": "r²SCAN+rVV10", "before_relaxation": {"source": "a measured one from the Crystallography Open Database", "space_group": "P-1", "cell": {"a": 7.629, "b": 9.596, "c": 10.202, "alpha": 84.19, "beta": 80.63, "gamma": 70.93}, "sites": [["Cu", "2i", 0.0394, 0.1647, 0.3304], ["C", "2i", 0.1311, 0.8103, 0.033], ["C", "2i", 0.1811, 0.5212, 0.6182], ["C", "2i", 0.1841, 0.7106, 0.9356], ["C", "2i", 0.1868, 0.6795, 0.4367], ["C", "2i", 0.2361, 0.0016, 0.6905], ["C", "2i", 0.2682, 0.8504, 0.077], ["C", "2i", 0.2919, 0.4027, 0.5454], ["C", "2i", 0.2996, 0.5682, 0.3597], ["C", "2i", 0.3528, 0.4264, 0.4148], ["C", "2i", 0.4516, 0.7863, 0.0242], ["C", "2i", 0.4605, 0.016, 0.3161], ["C", "2i", 0.4889, 0.6858, 0.9302], ["N", "2i", 0.1131, 0.9633, 0.6796], ["N", "2i", 0.1249, 0.6581, 0.567], ["N", "2i", 0.3026, 0.0707, 0.3312], ["N", "2i", 0.3589, 0.6469, 0.8831], ["N", "2i", 0.3623, 0.0592, 0.7077], ["H", "2i", 0.0059, 0.8499, 0.0684], ["H", "2i", 0.1505, 0.7748, 0.3981], ["H", "2i", 0.2372, 0.9197, 0.1414], ["H", "2i", 0.3245, 0.3078, 0.585], ["H", "2i", 0.3402, 0.5877, 0.2708], ["H", "2i", 0.3864, 0.3591, 0.1037], ["H", "2i", 0.4289, 0.3484, 0.3638], ["H", "2i", 0.4525, 0.1891, 0.9481], ["S", "2i", 0.0033, 0.3261, 0.1251], ["S", "2i", 0.1116, 0.4777, 0.7892]]}}, "values": {"formation_energy_eV_per_atom": 0.102, "energy_above_hull_meV_per_atom": 280, "cohesive_energy_eV_per_atom": 5.09, "band_gap_eV": 2.08, "gap_is_direct": true, "least_direct_gap_eV": 2.08, "density_g_per_cm3": 1.82, "volume_Å3_per_atom": 11.42, "magnetic_order": "none", "covalent_groups_of_non_metals_per_formula_unit": {"C10H8N2S2": 1, "C2N3": 1}, "dimensions_of_bonding": 1, "is_polar": false, "nearest_neighbours_Å": {"C–H": 1.08, "C–N": 1.17, "C–S": 1.78, "Cu–N": 1.9}, "neighbours": {"Cu": "3 N (1 at 1.90, 1 at 1.93 and 1 at 1.99 Å) and 1 S at 2.35 Å [CuN₃S, with angles of 91 to 129°]", "C1, C6, C7, C8, C9 and C10": "1 H at 1.08 Å and 2 C at 1.38 to 1.39 Å (C–C–C 117 to 119°)", "C2 and C3": "1 N at 1.32 to 1.34 Å, 1 C at 1.39 Å (N–C–C 123 to 124°) and 1 S at 1.78 to 1.79 Å", "C4 and C12": "1 H at 1.08 to 1.09 Å, 1 N at 1.34 to 1.35 Å and 1 C at 1.38 to 1.39 Å (N–C–C 123°)", "C5 and C11": "2 N at 1.17 to 1.29 Å (173 to 174° apart)", "N1 and N3": "1 C at 1.17 Å and 1 Cu at 1.90 to 1.93 Å (C–N–Cu 158 to 162°)", "N2": "2 C at 1.34 and 1.35 Å (118° apart) and 1 Cu at 1.99 Å", "N4 and N5": "2 C at 1.29 to 1.34 Å (117 to 122° apart)", "H1, H2, H3, H4, H5, H6, H7 and H8": "1 C at 1.08 to 1.09 Å", "S1": "1 C at 1.79 Å, 1 S at 2.03 Å (C–S–S 106°) and 1 Cu at 2.35 Å", "S2": "1 C at 1.78 Å and 1 S at 2.03 Å (C–S–S 104°)"}, "lowest_mixture_of_other_formulas": [{"formula": "C3H6N6", "space_group": "P2_1/c", "share_of_atoms": 0.357, "formation_energy_eV_per_atom": -0.23}, {"formula": "C", "share_of_atoms": 0.357}, {"formula": "(NH4)2S", "space_group": "Fm-3m", "share_of_atoms": 0.147, "formation_energy_eV_per_atom": -0.377, "structure_is_from": "OQMD"}, {"formula": "CuS", "space_group": "R-3m", "share_of_atoms": 0.071, "formation_energy_eV_per_atom": -0.291, "structure_is_from": "our own calculations"}, {"formula": "(NH4)2S5", "space_group": "P2_1/c", "share_of_atoms": 0.067, "formation_energy_eV_per_atom": -0.3, "structure_is_from": "the Materials Project"}], "energy_above_that_mixture_meV_per_atom": 280}, "measured": ["Measured at an unlisted temperature: a = 7.629 Å, b = 9.596 Å, c = 10.202 Å, α = 84.19°, β = 80.63° and γ = 70.93° (Wu et al., Acta Crystallographica E, 2011; COD 2229309). The relaxed volume is 8.0% smaller. In the measured cell, the relaxed fractional coordinates put every atom but H within 0.29 Å of its measured place, and every H within 0.41 Å. A measured place of H is often rough, above all where it was found with X-rays, which hardly see H and put it too near the atom that it is bonded to."], "notes_on_the_results": {"notes": ["DFT reaches this structure both by itself and after a learned potential has taken the relaxation's first steps. No distortion of lower symmetry was looked for, except any that an order of spins or orbitals brings, so the crystal may be unstable against one.", "Its volume ends 8% smaller and its cell's c ends 7% shorter than in the measured structure from which it began. The calculation leaves out thermal and zero-point expansion.", "The strongest bonds, judged by their lengths, form chains, and the shortest contact between those is N–H at 2.40 Å. Between atoms other than H it is C–N at 3.27 Å.", "The CuS in the mixture lies 8 meV per atom below a measured form, which is in space group P6_3/mmc (COD 9009723).", "No moments survive from a start with parallel spins.", "The band gap is direct, at the zone-boundary point k = (0, 0, 0.5). Here k is in the reciprocal axes of the conventional cell."]}, "run_times": {"relaxation_and_ground_state": ["The learned potential PET-MAD, first guess at the structure, which DFT may not use (56 atoms): 33 s on 4 vCPUs (Intel Xeon).", "r²SCAN+rVV10 single point, 2 runs (56 atoms, 18 k-points, spin-polarised): 16 to 21 s each on 16 vCPUs (AMD EPYC).", "r²SCAN+rVV10 relaxation, 5 runs (56 atoms): from 11 s (12 k-points, 2 steps) to 54 s (18 k-points, 15 steps) on 16 vCPUs (AMD EPYC), summing to 2.4 min.", "r²SCAN+rVV10 single point with band energies, 2 runs (56 atoms, 18 k-points): 19 s (bands at 24 k-points) and 33 s (bands at 95 k-points) on 16 vCPUs (AMD EPYC).", "Together these used 64 vCPU-minutes."]}}